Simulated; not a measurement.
{"formula": "Sr2CoTeO6", "space_group": "P2_1/c", "property": "dielectric response", "method": {"name": "r²SCAN+U (U = 2.3 eV on Co) finite displacements for the vibrations and the Born charges, by forces and Berry phases, and HSE06 perturbation theory for the electronic permittivity, at 0 K, in its magnetic order and averaged over that order's domains", "program": "dft", "known_error": "In our tests of this method on magnetic insulators in which HSE06 gave a value, most of them with a U, the electronic permittivity was typically 5% from the measured one (12 crystals, whose mean errors reached 10%), and the static one typically 7% (15, many measured at room temperature, whose mean errors reached 21%)."}, "notes": ["Perturbation theory here doesn't take r²SCAN with spin, so the electronic permittivity is HSE06's, on the same structure.", "The indices and the reflectance, at normal incidence, hold well below the gap and above the vibrations, and the polarisability is by Clausius and Mossotti's relation. A single permittivity is a mean over directions, and the single index and the reflectance follow from the mean electronic permittivity. The principal indices are listed lowest first, and the birefringence is their spread.", "Tensors have x along a and y in the plane of a and b, and a Born tensor is that of the atom at its site's listed position, with a row for each direction of the field. An element's sites are numbered in the structure's order.", "The listed frequencies are harmonic, at Γ and transverse, with each degenerate set given once. Stability away from Γ wasn't calculated.", "The values leave out spin–orbit coupling.", "The remaining notes are on the crystal's structure and ground state.", "In our tests on oxides, the gap in r²SCAN with a U missed measured ones by 0.5 eV on average, and was about as often too wide as too narrow.", "r²SCAN+U can choose the wrong magnetic order, or give one to a crystal that really has none."], "structure": {"cell": {"a": 5.654, "b": 5.622, "c": 9.744, "beta": 125.37}, "sites": [["Sr", "4e", 0.2533, 0.0151, 0.7503], ["Co", "2a", 0, 0, 0], ["Te", "2d", 0.5, 0, 0.5], ["O", "4e", 0.2047, 0.0064, 0.261], ["O", "4e", 0.269, 0.7174, 0.0293], ["O", "4e", 0.3143, 0.2374, 0.0295]], "relaxed_in": "r²SCAN+U (U = 2.3 eV on Co)", "starting_structure": "a calculated one from the Materials Project"}, "values": {"static_permittivity": 14.7, "electronic_permittivity": 3.78, "ionic_permittivity": 10.9, "refractive_index": 1.95, "principal_refractive_indices": [1.942, 1.944, 1.95], "birefringence": 0.007, "reflectance_below_the_gap": 0.103, "electronic_polarisability_Å3_per_formula_unit": 14.5, "static_permittivity_tensor": [[13.1, 0, -0.2], [0, 16.3, 0], [-0.2, 0, 14.7]], "electronic_permittivity_tensor": [[3.8, 0, 0], [0, 3.77, 0], [0, 0, 3.78]], "born_charges_e": [{"site": "Sr", "mean": 2.53, "tensor": [[2.59, -0.08, -0.04], [-0.09, 2.51, 0.01], [0.04, 0.02, 2.5]]}, {"site": "Co", "mean": 2.58, "tensor": [[2.53, -0.08, 0.15], [0.06, 2.61, 0.1], [-0.14, 0.1, 2.59]]}, {"site": "Te", "mean": 5.02, "tensor": [[5.02, -0.12, -0.23], [0.09, 5.01, -0.02], [0.18, -0.03, 5.04]]}, {"site": "O1", "mean": -2.11, "tensor": [[-1.76, -0.01, -0.09], [-0.03, -1.69, 0], [-0.14, 0.02, -2.89]]}, {"site": "O2", "mean": -2.11, "tensor": [[-2.37, 0.55, 0.07], [0.61, -2.26, -0.06], [0.04, -0.04, -1.71]]}, {"site": "O3", "mean": -2.11, "tensor": [[-2.23, -0.58, 0.1], [-0.58, -2.37, 0.09], [0.04, 0.06, -1.72]]}], "infrared_active_frequencies_cm-1": [94, 106, 117, 134, 143, 149, 150, 162, 171, 201, 209, 214, 220, 224, 228, 265, 278, 288, 295, 325, 332, 361, 370, 381, 392, 413, 465, 636, 637, 644, 647, 651, 651], "permittivity_that_each_adds": [0.06, 0.23, 0.41, 0.15, 1.19, 0.45, 1.28, 0.77, 0.01, 0.14, 0.09, 0.99, 1.17, 1.11, 0.0, 0.02, 0.01, 0.01, 0.01, 0.01, 0.01, 0.61, 0.6, 0.73, 0.05, 0.0, 0.01, 0.29, 0.02, 0.25, 0.0, 0.25, 0.0], "other_optical_frequencies_cm-1": [71, 91, 98, 115, 116, 141, 146, 166, 167, 197, 211, 254, 361, 391, 405, 417, 427, 449, 551, 551, 553, 695, 721, 724], "highest_polar_longitudinal_frequency_cm-1": 740}, "measured": ["Measured: highest zone-centre phonon 753 cm⁻¹ (powder, 295 K, unpolarised Raman scattering)."], "ground_state": {"method": "r²SCAN+U", "program": "dft", "energy_above_hull_meV_per_atom": 0, "magnetic_order": "antiferromagnetic"}, "notes_on_the_results": {"notes": ["Of the 10.9 that the ions add to the mean permittivity, 1.28 comes from the vibration at 150 cm⁻¹ (kinetic energy 59% Sr, 17% Te, 13% O and 10% Co), 1.19 from that at 143 cm⁻¹ (39% Sr, 27% Te, 19% O and 14% Co) and 1.17 from that at 220 cm⁻¹ (70% Co and 23% O). The lowest vibration that adds 0.1 or more is at 106 cm⁻¹ (74% Sr and 17% Te), and adds 0.23. The polar vibrations' mean frequency, weighted by what each adds and taken over inverse squares, is 186 cm⁻¹.", "The lowest optical vibration's kinetic energy is 57% Sr and 43% O, and the highest one's 100% O.", "The structure's symmetry forbids piezoelectricity.", "For comparison, the crystal was relaxed again and calculated wholly in PBEsol, with a U of 3.32 eV on Co. Its volume there is 1.0% smaller. That gives a mean electronic permittivity of 4.63 and a static one of 16.1, with the lowest vibration at 78 cm⁻¹. That relaxation, and any run in PBEsol with phonons or Berry phases, count in this record's times, but not in its values."]}, "run_times": {"this_property": ["r²SCAN+U finite-difference Γ-point phonons with their ground state (40 atoms, 32 k-points, spin-polarised): 4.4 h on 16 vCPUs (AMD EPYC).", "r²SCAN+U single point with Berry-phase polarisation, 61 runs (40 atoms, 4×4×4 k-mesh, spin-polarised): 4.2 to 8.0 min each on 16 vCPUs (AMD EPYC), summing to 6.8 h.", "HSE06 single point (40 atoms, 12 k-points, spin-polarised): 26 min on 16 vCPUs (AMD EPYC).", "HSE06 DFPT permittivity and Born charges with their ground state (40 atoms, 12 k-points, spin-polarised): 35 min on 32 vCPUs (AMD EPYC).", "PBEsol+U single point, 3 runs (40 atoms, spin-polarised): from 13 s (16 k-points) to 40 s (90 k-points) on 16 vCPUs (AMD EPYC), summing to 77 s.", "PBEsol+U search for the lowest filling of the orbitals (40 atoms, 8 k-points, spin-polarised, light settings): 7.6 min on 4 vCPUs (AMD EPYC).", "PBEsol+U relaxation (40 atoms, 16 k-points, spin-polarised, 5 steps): 27 s on 16 vCPUs (AMD EPYC).", "PBEsol+U single point with band energies, 2 runs (40 atoms, 90 k-points, spin-polarised): 43 s (bands at 15 k-points) and 85 s (bands at 88 k-points) on 16 vCPUs (AMD EPYC).", "PBEsol+U DFPT Γ-point phonons, permittivity and Born charges with their ground state (40 atoms, 36 k-points, 4×4×4 k-mesh for the field's response in a reduced basis, spin-polarised): 5.2 h on 16 vCPUs (AMD EPYC).", "Together these used 290 vCPU-hours."]}}